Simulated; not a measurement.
{"formula": "Ti5VNi4", "space_group": "Pmma", "property": "relaxed structure and formation energy", "method": {"name": "r²SCAN", "program": "dft", "known_error": "On magnetic metals in our tests, it missed measured formation enthalpies by 0.08 eV per atom and volumes by 2% on average. Its competing phases and elements may have used any of our builds. Put on one zero, their energies agreed within 0.13 meV per atom in nine of ten, but about one magnetic run in fifty ended in another state."}, "notes": ["The hull is built from a list of measured and predicted phases of these elements, in the same method. Most of those were relaxed by a learned potential and then loosely by DFT, which in a few left the potential's cell as it was.", "In our tests the cohesive energies of 22 transition metals missed by 0.4 eV per atom on average, and a compound carries its elements' errors in proportion.", "The states at the Fermi level are averaged over about 0.1 eV.", "A label such as Ti1 counts that element's sites, in the structure's order.", "The formation energy is relative to ω-Ti (lower in r²SCAN than its usual form), bcc V and ferromagnetic fcc Ni.", "Our list of phases has no other structure of this formula, so none was compared.", "r²SCAN can give a metal moments that are too large, or that the real one lacks, and can choose the wrong order."], "caution": "Some of these results are doubtful; see the notes after them.", "values": {"formation_energy_eV_per_atom": -0.299, "energy_above_hull_meV_per_atom": 28, "cohesive_energy_eV_per_atom": 4.97, "band_gap_eV": 0.0, "states_at_fermi_level_per_eV_per_atom": 0.89, "unenhanced_sommerfeld_coefficient_mJ_per_K2_per_mol_of_atoms": 2.1, "density_g_per_cm3": 6.33, "volume_Å3_per_atom": 13.78, "magnetic_order": "ferrimagnetic", "kind_of_order_is_decided_in_this_method": false, "net_moment_μB_per_formula_unit": 0.9, "dimensions_of_bonding": 3, "is_polar": false, "nearest_neighbours_Å": {"Ti–Ni": 2.5, "Ti–V": 2.67}, "neighbours": {"Ti1": "8 Ni (2 at 2.54, 4 at 2.57 and 2 at 2.81 Å) and 4 Ti (2 at 2.69 and 2 at 2.90 Å) [anticuboctahedron]", "Ti2": "8 Ni at 2.51 to 2.84 Å and 4 Ti (1 at 2.69, 1 at 2.76 and 2 at 2.93 Å)", "Ti3": "4 Ni (1 at 2.50, 2 at 2.56 and 1 at 2.87 Å), 4 V (2 at 2.67, 1 at 2.79 and 1 at 2.82 Å) and 6 Ti at 2.76 to 3.29 Å", "V": "8 Ti (4 at 2.67, 2 at 2.79 and 2 at 2.82 Å), 4 V (2 at 2.96 and 2 at 3.32 Å) and 2 Ni at 2.97 Å", "Ni1": "8 Ti at 2.51 to 2.81 Å and 4 Ni (2 at 2.70, 1 at 2.71 and 1 at 2.72 Å) [anticuboctahedron]", "Ni2": "8 Ti at 2.50 to 2.87 Å, 3 Ni (2 at 2.70 and 1 at 2.72 Å) and 1 V at 2.97 Å [anticuboctahedron]"}, "lowest_mixture_of_other_formulas": [{"formula": "TiNi", "space_group": "Cmcm", "share_of_atoms": 0.6, "formation_energy_eV_per_atom": -0.4, "structure_is_from": "the Materials Project"}, {"formula": "Ti2V2Ni", "space_group": "I4/mmm", "share_of_atoms": 0.25, "formation_energy_eV_per_atom": -0.177, "structure_is_from": "Alexandria"}, {"formula": "Ti2Ni", "space_group": "Fd-3m", "share_of_atoms": 0.15, "formation_energy_eV_per_atom": -0.28, "structure_is_from": "the Materials Project"}], "energy_above_that_mixture_meV_per_atom": 28}, "structure": {"cell": {"a": 4.251, "b": 14.083, "c": 4.604}, "sites": [["Ti", "2e", 0.25, 0, 0.2144], ["Ti", "4k", 0.25, 0.191, 0.2184], ["Ti", "4k", 0.25, 0.3867, 0.2272], ["V", "2f", 0.25, 0.5, 0.7233], ["Ni", "4k", 0.25, 0.0962, 0.6803], ["Ni", "4k", 0.25, 0.2894, 0.6807]], "relaxed_in": "r²SCAN", "before_relaxation": {"source": "a calculated one from the Alexandria database", "space_group": "P4/mmm", "cell": {"a": 3.026, "c": 15.206}, "sites": [["Ti", "1a", 0, 0, 0], ["Ti", "2g", 0, 0, 0.1955], ["Ti", "2g", 0, 0, 0.3958], ["V", "1d", 0.5, 0.5, 0.5], ["Ni", "2h", 0.5, 0.5, 0.103], ["Ni", "2h", 0.5, 0.5, 0.2937]]}}, "notes_on_the_results": {"notes": ["A learned potential took the first steps in at least one of the crystal's relaxations, and DFT finished the one that gave this structure. No distortion of lower symmetry was looked for, except any that an order of spins or orbitals brings, so the crystal may be unstable against one.", "The crystal's relaxation began in space group P4/mmm with 10 atoms in the primitive cell, and didn't keep that symmetry.", "The magnetic order is undecided, since the orders that were compared may have ended in different structures or states.", "Against the structure on which the magnetic orders were first compared, the lowest one's relaxation strains the crystal by up to 7.9% and shifts atoms by up to 0.37 Å."]}, "run_times": {"relaxation_and_ground_state": ["The learned potential PET-OMat, first guess at the structure, which DFT may not use (10 atoms): 8 s on 4 vCPUs (Intel Xeon).", "r²SCAN single point, 10 runs: from 11 s (10 atoms, 256 k-points, light settings) to 2.6 min (20 atoms, 128 k-points, spin-polarised, light settings) on 4 vCPUs (AMD EPYC), summing to 6.3 min.", "r²SCAN single point, 17 runs (spin-polarised): from 15 s (10 atoms, 676 k-points) to 96 s (40 atoms, 200 k-points) on 16 vCPUs (AMD EPYC), summing to 12 min.", "r²SCAN relaxation, 12 runs (spin-polarised): from 12 s (10 atoms, 676 k-points, 5 steps) to 3.9 min (40 atoms, 72 k-points, 18 steps) on 16 vCPUs (AMD EPYC), summing to 15 min.", "r²SCAN single point, 4 runs (spin-polarised, light settings): from 31 s to 98 s (both of those: 20 atoms, 128 k-points) on 16 vCPUs (AMD EPYC), summing to 3.8 min.", "r²SCAN single point, 10 runs (spin-polarised): from 10 s (10 atoms, 64 k-points) to 12 min (40 atoms, 60 k-points, light settings) on 4 vCPUs (Intel Xeon), summing to 71 min.", "r²SCAN single point, 5 runs (40 atoms, spin-polarised): from 3.2 min to 8.6 min (both of those: 180 k-points) on 16 vCPUs (Intel Xeon), summing to 27 min.", "r²SCAN relaxation, 2 runs (40 atoms, 72 k-points, spin-polarised): 3.4 min (2 steps) and 4.3 min (6 steps) on 16 vCPUs (Intel Xeon).", "r²SCAN relaxation (10 atoms, 288 k-points, spin-polarised, 10 steps): 3.1 min on 4 vCPUs (Intel Xeon).", "r²SCAN single point with band energies (20 atoms, 324 k-points, bands at 153 k-points, spin-polarised): 6.4 min on 16 vCPUs (Intel Xeon).", "Together these used 25 vCPU-hours."]}}